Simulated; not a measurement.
{"formula": "LaYbOs2Si2", "space_group": "P4mm", "property": "orbital make-up of the electronic states", "method": {"name": "r²SCAN, with Löwdin's projections of the states", "program": "our DFT code", "known_error": "In our tests on 61 crystals, our DFT code and VASP agreed within 0.05 eV on a centre and 1 point on a share nine times in ten, but another choice of orbitals often changes a share by 10 to 60% of itself, and typically moves a centre by 0.1 eV, or by 0.3 for an early metal's d and 0.7 for a metal's p."}, "notes": ["Our DFT code projects the states on free atoms' orbitals, made orthogonal by Löwdin's method, and our own script averages over energy, so counts and shares are approximate.", "A shell's centre is the mean energy of the middle 80% of its filled states, over all its element's atoms, and its marks are the means around their 10% and 90% points. Its count includes its share of the bonds, so a formally empty shell has one too.", "Energies are from the Fermi level, and states are counted down to −12 eV, or −17 for La 5d, Yb 5d and Si 3p. A shell may have gaps between its marks, so its centre is a mean and needn't be a level. Weight in a distant band can pull a mark far out, and the centre too.", "Densities of states are of both spins, and are converged to about 5%, except beside narrow peaks and in dips. Those at the Fermi level are averaged over about 0.1 eV, so beside a steep edge they take in its tail.", "The rest of the states lies in shells that aren't named, such as most elements' outer s, or in no orbital, as between the atoms. Most metals' empty p shells aren't projected on, so their neighbours' counts and shares take in part of that weight.", "The d shells of La and Yb are wide enough to take in part of the neighbours' states, so their weight in the filled states and at the Fermi level can be too high.", "The f shell of La is empty in the free atom, so its count is mixed in from other states, and its weight in the filled states and at the Fermi level depends much on the projection.", "These states are calculated without spin–orbit coupling, which would split Os 5d and Yb 4f.", "The remaining notes are on the crystal's structure and ground state.", "r²SCAN binds trivalent Yb too weakly, by about 0.6 eV for each Yb atom beyond its usual error, and divalent YbCl₂ by 0.4, in our tests against measurement. It also puts Yb's filled 4f levels too high, which narrows the gap of a compound of divalent Yb or closes it."], "caution": "The crystal's structure or ground state is in some doubt; see the notes after the results.", "values": {"filled_shells": {"La 5d": {"electrons_per_atom": 2.2, "centre_eV": -2.25, "lower_mark_eV": -6.6, "upper_mark_eV": -0.3}, "La 4f": {"electrons_per_atom": 0.2, "centre_eV": -1.74, "lower_mark_eV": -4.8, "upper_mark_eV": -0.3}, "Yb 5d": {"electrons_per_atom": 1.7, "centre_eV": -3.47, "lower_mark_eV": -8.9, "upper_mark_eV": -0.4}, "Yb 4f": {"electrons_per_atom": 13.7, "centre_eV": -0.37, "lower_mark_eV": -0.5, "upper_mark_eV": -0.3}, "Os 5d": {"electrons_per_atom": 7.2, "centre_eV": -2.76, "lower_mark_eV": -5.6, "upper_mark_eV": -0.9}, "Si 3p": {"electrons_per_atom": 2.8, "centre_eV": -3.59, "lower_mark_eV": -5.8, "upper_mark_eV": -1.1}}, "states_at_the_fermi_level_per_eV_per_atom": 0.74, "mean_states_per_eV_per_atom_in_ranges_from_the_fermi_level": {"−1.5 to 0 eV": 2.28, "−0.3 to 0 eV": 1.49, "0 to 0.3 eV": 0.71, "0 to 1.5 eV": 0.56}, "shares_at_the_fermi_level_percent": {"Os 5d": 23, "La 5d": 20, "Yb 4f": 20, "Yb 5d": 17, "Si 3p": 11, "La 4f": 2, "the rest": 8}, "states_at_the_fermi_level_per_eV_per_atom_of_its_element": {"La 5d": 0.88, "La 4f": 0.096, "Yb 5d": 0.76, "Yb 4f": 0.87, "Os 5d": 0.51, "Si 3p": 0.23}}, "structure": {"cell": {"a": 4.251, "c": 6.802}, "sites": [["La", "1a", 0, 0, 0], ["Yb", "1b", 0.5, 0.5, 0.3585], ["Os", "2c", 0.5, 0, 0.665], ["Si", "1a", 0, 0, 0.4955], ["Si", "1b", 0.5, 0.5, 0.84]], "relaxed_in": "r²SCAN", "starting_structure": "a calculated one from the Open Quantum Materials Database"}, "ground_state": {"method": "r²SCAN", "program": "our DFT code", "energy_above_hull_meV_per_atom": 4, "magnetic_order": "none"}, "notes_on_the_results": {"notes": ["Within 1.5 eV of the Fermi level the density of states, per eV and atom and averaged over about 0.1 eV, is highest (9.90) at −0.35 eV. It stays above half of that from −0.47 to −0.28 eV. Within 1.5 eV of the Fermi level it is lowest (0.30) at +0.65 eV.", "The remaining notes are on the crystal's structure and ground state.", "Spin–orbit coupling takes the ground state's density of states at the Fermi level from 0.74 to 1.15 per eV per atom. So large a change may come from a sharp peak, and is then unreliable."]}, "run_times": {"this_property": ["Our DFT code, r²SCAN single point with density of states (6 atoms, 320 k-points, 2,560-point k-mesh for the density of states): 39 s on 4 vCPUs (AMD EPYC)."]}}